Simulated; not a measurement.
{"material": "ZrO2 with Be on 3.12% of the cation sites and compensating vacancies on 1.56% of the O sites, stress-free", "series": ["ZrO2 with 1 X on cation sites and 1 anion vacancy, in a cell of 32 formula units, stress-free: the element X changes", "Fluorite oxides with 1 Be on cation sites and 1 anion vacancy, in a cell of 32 formula units, stress-free: the host changes", "ZrO2 with n Be on cation sites and n anion vacancies, in a cell of 32 formula units, stress-free: the number n changes"], "method": "Plane-wave PAW DFT in our DFT code, with static nuclei, in a neutral periodic cell of 32 formula units, Zr31BeO63. Structures were searched with the learned potential PET-MAD, which also proposed the steps, and relaxed on r²SCAN+rVV10's forces at the k-point (¼, ¼, ¼). Values in r²SCAN, PBEsol and LDA are each relaxed again in that functional, on its own lattice, and HSE06's are single points on the r²SCAN+rVV10 structures. Energies, gaps and charges are taken on four k-points that include Γ, after a search for lower electronic states, which also tries spin in the main method, and in the others if the gap is narrow. A gap is between the last filled and the first empty level there, a defect's included. The smooth cutoff is centred at 570 eV, or 510 eV in HSE06. The cell's edges are free and its angles held. The polar phase's long axis is a, its polar and spacer layers alternate along b, and its polar axis is c. Space groups are those of the pure oxides. The starting state was tested for a plateau by relaxing its atoms further, towards 0.001 eV/Å, and then its cell if they moved, and any fall of over 0.5 meV per formula unit was kept. The reversed states and any minimum on a route weren't tested so. The cations are in one fixed quasi-random arrangement. Coordinations are Hoppe's effective ones, with their weighted bond lengths. The dopants' and vacancies' sites aren't searched again in the reversed state, so it can differ in energy. Uniform reversal is a climbing elastic band on which the rows of anions along c are held in step, as is the ions' net shift along a and b. The atoms are otherwise free. A barrier is its top over the starting state. That top wasn't tested for a second unstable direction, so a lower way may lie beside it. The polarisation is half the charge that a reversal moves along c, by Berry phases. Those phases, and the images' and the reversed state's energies, are at (¼, ¼, ¼). The steepest slope is the field along c at which the band's own path would run downhill throughout. Nothing is relaxed in a field, so it only estimates the intrinsic coercive field. Real films switch by nuclei and moving walls, at lower fields. The free path holds no atoms, and its barrier depends on the cell's size. It was searched with PET-MAD, on which its way between the saddles rests. The other methods have only the saddle that is highest in the main one.", "known_errors": ["The checks against measurements give mean differences, for r²SCAN+rVV10 unless another method is named. Our marks were set beforehand. A value's is in brackets, and changes between compositions or stresses have to be within 50% of their size, with 80% going the right way.", "The polarisation by the tetragonal route, against spontaneous ones inferred from Y-doped HfO2 films: 12% off on 3 values (mark 20%). This met our marks.", "That polarisation, against √3 times the remanent one of (111) HfO2 films with Ce, Y or Zr: 2.1 times as large on 5 values (mark 20%); the changes are 46% off; 2 of 2 go the right way. This missed our marks. A remanent value counts only the part of a film that is polar and switches.", "The steepest slope of a uniform reversal's energy against its polarisation, on the route where it's least, against the coercive fields along c of (111) HfO2 films with Ce, Y or Zr: 7.7 times as large on 5 values (mark 50%). This missed our marks. Films switch by nuclei and moving walls.", "Barriers have no measured values. Other dopants weren't checked, nor the effects of vacancies or strain.", "VASP's r²SCAN+rVV10 differs by 4% on 22 barriers (of 74 meV per formula unit on average).", "In undoped crystals, on 24 barriers (of 106 meV per formula unit on average), the differences from the RPA are 5% for r²SCAN+rVV10, 7% for r²SCAN, 5% for PBEsol, 9% for LDA and 12% for HSE06.", "The free path is searched twice, the second time harder, and the lower sound one is kept. ", "Our DFT code warns that the Berry phases' mesh is coarse, but 2×2×4 k-points changed 15 polarisations by 0.3% at most.", "Another quasi-random arrangement of the dopants changed 48 uniform barriers by 11% on average, and 37 meV per formula unit at most."], "starting_state": {"r²SCAN+rVV10": {"a_b_c_A": [5.27, 5.077, 5.073], "volume_per_cation_site_A3": 33.93, "by_element": {"Be": {"coordination": 3.0, "bond_A": 1.564, "bader_charge_e": 1.76}, "Zr": {"coordination": 6.6, "bond_A": 2.141, "bader_charge_e": 2.69}, "O": {"coordination": 3.3, "bond_A": 2.114, "bader_charge_e": -1.35}}, "mean_anion_shifts_from_fluorite_A": {"tetragonal_along_a": 0.358, "polar_along_c": 0.264, "antipolar_along_c": 0.275}}, "gap_eV": {"r²SCAN+rVV10": 4.0, "HSE06": 5.14}}, "uniform_reversal": {"by the tetragonal structure": {"motion": "The threefold oxygens go back through their fluorite sites, and the same layers end polar.", "barrier_meV_per_formula_unit": {"r²SCAN+rVV10": 22.4, "r²SCAN": 22.8, "PBEsol": 20.9, "LDA": 19.0, "HSE06": 21.4}, "polarisation_uC_per_cm2": {"r²SCAN+rVV10": 49.3, "r²SCAN": 47.2, "PBEsol": 49.7, "LDA": 51.6}, "steepest_slope_as_a_field_there_and_back_MV_per_cm": {"r²SCAN+rVV10": [7.3, 15.5], "r²SCAN": [8.4, 17.7], "PBEsol": [6.9, 14.8], "LDA": [9.7, 14.3]}, "reversed_state's_energy_meV_per_formula_unit": {"r²SCAN+rVV10": 5.0, "r²SCAN": 5.1, "PBEsol": 3.4, "LDA": 3.8}, "r²SCAN+rVV10": {"tetragonal_minimum": "yes", "note": "A structure on the way lies below both polar states, so they're only metastable against it.", "anions'_mean_travel_against_the_cations_A": 0.537, "effective_charge_of_an_anion_over_that_travel_e": -1.98, "images": {"charge_switched_uC_per_cm2": [0.0, 7.2, 15.2, 25.0, 32.2, 39.2, 51.0, 59.1, 66.4, 73.1, 77.5, 84.7, 90.4, 94.8, 96.7, 98.7], "energy_meV_per_formula_unit": [0.0, 5.1, 16.2, 22.5, 17.8, 4.2, -4.7, 1.2, 12.2, 19.4, 20.4, 16.9, 15.0, 15.2, 21.2, 5.0], "largest_force_left_eV_per_A": 0.07}}, "top": {"r²SCAN+rVV10": {"a_b_c_A": [5.238, 5.098, 5.089], "volume_per_cation_site_A3": 33.97, "by_element": {"Be": {"coordination": 3.0, "bond_A": 1.562, "bader_charge_e": 1.76}, "Zr": {"coordination": 6.3, "bond_A": 2.135, "bader_charge_e": 2.69}, "O": {"coordination": 3.1, "bond_A": 2.111, "bader_charge_e": -1.35}}, "mean_anion_shifts_from_fluorite_A": {"tetragonal_along_a": 0.308, "polar_along_c": 0.125, "antipolar_along_c": 0.114}}, "gap_eV": {"r²SCAN+rVV10": 4.4, "HSE06": 5.55}}}, "with the layers changing roles": {"motion": "The spacer layers turn polar as the polar ones turn into spacers. Halfway is the Pbcn structure, or the tetragonal one where the antipolar shift vanishes.", "barrier_meV_per_formula_unit": {"r²SCAN+rVV10": 25.4, "r²SCAN": 25.3, "PBEsol": 23.7, "LDA": 19.2, "HSE06": 25.1}, "polarisation_uC_per_cm2": {"r²SCAN+rVV10": 46.7, "r²SCAN": 44.6, "PBEsol": 47.0, "LDA": 48.8}, "steepest_slope_as_a_field_there_and_back_MV_per_cm": {"r²SCAN+rVV10": [7.2, 8.6], "r²SCAN": [7.1, 8.0], "PBEsol": [7.1, 8.3], "LDA": [6.7, 8.0]}, "reversed_state's_energy_meV_per_formula_unit": {"r²SCAN+rVV10": -5.1, "r²SCAN": -5.4, "PBEsol": -6.3, "LDA": -6.7}, "antipolar_shift_near_halfway_A": {"r²SCAN+rVV10": 0.01, "r²SCAN": 0.01, "PBEsol": 0.01, "LDA": 0.01}, "r²SCAN+rVV10": {"anions'_mean_travel_against_the_cations_A": 0.498, "effective_charge_of_an_anion_over_that_travel_e": -2.02, "images": {"charge_switched_uC_per_cm2": [0.0, 5.6, 11.4, 17.4, 25.8, 30.9, 38.9, 43.7, 51.1, 57.8, 68.5, 71.9, 78.0, 83.6, 88.5, 93.5], "energy_meV_per_formula_unit": [0.0, 3.5, 11.7, 20.2, 25.5, 24.4, 19.2, 13.5, 12.1, 17.2, 23.0, 22.1, 15.9, 6.1, -1.6, -5.1], "largest_force_left_eV_per_A": 0.06}}, "top": {"r²SCAN+rVV10": {"a_b_c_A": [5.234, 5.099, 5.087], "volume_per_cation_site_A3": 33.94, "by_element": {"Be": {"coordination": 3.0, "bond_A": 1.571, "bader_charge_e": 1.76}, "Zr": {"coordination": 6.3, "bond_A": 2.136, "bader_charge_e": 2.69}, "O": {"coordination": 3.1, "bond_A": 2.112, "bader_charge_e": -1.35}}, "mean_anion_shifts_from_fluorite_A": {"tetragonal_along_a": 0.303, "polar_along_c": 0.119, "antipolar_along_c": 0.106}}, "gap_eV": {"r²SCAN+rVV10": 4.39, "HSE06": 5.55}}}, "across the cation planes": {"motion": "The threefold oxygens go on through a plane of cations, by the Pbcm structure. That moves charge the opposite way to the other two routes.", "barrier_meV_per_formula_unit": {"r²SCAN+rVV10": 135.4, "r²SCAN": 150.4, "PBEsol": 136.8, "LDA": 129.9, "HSE06": 171.1}, "polarisation_uC_per_cm2": {"r²SCAN+rVV10": 70.2, "r²SCAN": 71.8, "PBEsol": 70.8, "LDA": 70.8}, "steepest_slope_as_a_field_there_and_back_MV_per_cm": {"r²SCAN+rVV10": [20.6, 12.7], "r²SCAN": [22.9, 13.8], "PBEsol": [22.6, 13.1], "LDA": [23.1, 12.9]}, "reversed_state's_energy_meV_per_formula_unit": {"r²SCAN+rVV10": 13.3, "r²SCAN": 14.3, "PBEsol": 11.3, "LDA": 10.4}, "r²SCAN+rVV10": {"anions'_mean_travel_against_the_cations_A": 0.747, "effective_charge_of_an_anion_over_that_travel_e": -2.02, "images": {"charge_switched_uC_per_cm2": [0.0, 7.1, 16.1, 27.1, 45.3, 69.4, 87.4, 105.9, 121.5, 132.4, 140.4], "energy_meV_per_formula_unit": [0.0, 6.8, 44.1, 77.7, 113.7, 135.3, 122.7, 84.5, 42.9, 19.1, 13.3], "largest_force_left_eV_per_A": 0.05}}, "top": {"r²SCAN+rVV10": {"a_b_c_A": [5.302, 5.024, 4.942], "volume_per_cation_site_A3": 32.91, "by_element": {"Be": {"coordination": 2.9, "bond_A": 1.575, "bader_charge_e": 1.76}, "Zr": {"coordination": 6.2, "bond_A": 2.13, "bader_charge_e": 2.67}, "O": {"coordination": 3.0, "bond_A": 2.097, "bader_charge_e": -1.34}}, "mean_anion_shifts_from_fluorite_A": {"tetragonal_along_a": 0.385, "polar_along_c": 0.629, "antipolar_along_c": 0.613}}, "gap_eV": {"r²SCAN+rVV10": 3.48, "HSE06": 4.61}}}}, "easiest_uniform_route": {"r²SCAN+rVV10": "by the tetragonal structure", "r²SCAN": "by the tetragonal structure", "PBEsol": "by the tetragonal structure", "HSE06": "by the tetragonal structure"}, "lowest_free_path_found": {"search": "PET-MAD relaxed 14 paths, towards 3 reversed states. The one that was kept, by its r²SCAN+rVV10 top, began as the route by the tetragonal structure, taken as a moving front. It has 3 high summits in PET-MAD, of which r²SCAN+rVV10 refined 1.", "barrier_meV_per_formula_unit": {"r²SCAN+rVV10": 20.8, "r²SCAN": 20.1, "PBEsol": 19.3, "LDA": 15.7, "HSE06": 19.3}, "r²SCAN+rVV10": {"barrier_eV_per_cell": 0.67, "barrier_over_the_lowest_uniform_one": 0.93, "rows_of_oxygen_at_the_top": {"under a fifth of the way": 2, "on their way": 6, "over four fifths of the way": 0}}, "top": {"r²SCAN+rVV10": {"a_b_c_A": [5.237, 5.101, 5.089], "volume_per_cation_site_A3": 33.98, "by_element": {"Be": {"coordination": 3.0, "bond_A": 1.557, "bader_charge_e": 1.76}, "Zr": {"coordination": 6.4, "bond_A": 2.136, "bader_charge_e": 2.69}, "O": {"coordination": 3.1, "bond_A": 2.111, "bader_charge_e": -1.35}}, "mean_anion_shifts_from_fluorite_A": {"tetragonal_along_a": 0.31, "polar_along_c": 0.13, "antipolar_along_c": 0.119}}, "gap_eV": {"r²SCAN+rVV10": 4.42, "HSE06": 5.58}}}, "changes": {"from": "ZrO2, stress-free", "the barrier to uniform reversal by the tetragonal structure, in meV per formula unit": {"r²SCAN+rVV10": -19.8, "r²SCAN": -18.0, "PBEsol": -20.6, "LDA": -20.0, "HSE06": -19.7, "methods_agree_on_the_sign": "yes"}, "the barrier to uniform reversal with the layers changing roles, in meV per formula unit": "Not compared, as the two cases' bands pass by different structures halfway.", "the barrier to uniform reversal across the cation planes, in meV per formula unit": {"r²SCAN+rVV10": 6.3, "r²SCAN": 8.0, "PBEsol": 2.0, "LDA": -0.8, "HSE06": 7.3, "methods_agree_on_the_sign": "too close to tell"}, "the barrier on the lowest free path found, in meV per formula unit": {"r²SCAN+rVV10": -21.4, "r²SCAN": -20.7, "PBEsol": -22.3, "LDA": -22.6, "HSE06": -21.6, "methods_agree_on_the_sign": "yes"}, "the polarisation that reverses by the tetragonal structure, in μC/cm²": {"r²SCAN+rVV10": -4.4, "r²SCAN": -4.5, "PBEsol": -4.8, "LDA": -4.8, "methods_agree_on_the_sign": "yes"}, "the polarisation that reverses across the cation planes, in μC/cm²": {"r²SCAN+rVV10": 3.7, "r²SCAN": 4.0, "PBEsol": 4.6, "LDA": 4.7, "methods_agree_on_the_sign": "yes"}}, "r²SCAN+rVV10_structure_at_the_top_by_the_tetragonal_structure": {"cell_A": [[10.476, 0.0, 0.0], [0.0, 10.197, 0.0], [0.0, 0.0, 10.177]], "fractional_positions": {"Be": "0.0441 0.9167 0.9945", "Zr": "0.0046 0.0039 0.5102; 0.0126 0.2680 0.2750; 0.9926 0.2401 0.7689; 0.0085 0.5100 0.0035; 0.0028 0.5074 0.5163; 0.9965 0.7573 0.2572; 0.9909 0.7537 0.7634; 0.2354 0.0086 0.2528; 0.2396 0.0121 0.7638; 0.2591 0.2448 0.0068; 0.2541 0.2440 0.5108; 0.2403 0.5103 0.2569; 0.2389 0.5048 0.7598; 0.2668 0.7466 0.0072; 0.2486 0.7521 0.5111; 0.5143 0.0059 0.0095; 0.4998 0.0058 0.5107; 0.4909 0.2565 0.2644; 0.4905 0.2529 0.7562; 0.5103 0.5072 0.0065; 0.5025 0.5097 0.5072; 0.4881 0.7499 0.2648; 0.4901 0.7491 0.7556; 0.7370 0.9907 0.2701; 0.7390 0.0151 0.7585; 0.7508 0.2570 0.0013; 0.7579 0.2473 0.4996; 0.7495 0.4981 0.2560; 0.7416 0.5092 0.7536; 0.7601 0.7507 0.0102; 0.7588 0.7469 0.5098", "O": "0.1495 0.1600 0.1560; 0.1060 0.1315 0.3977; 0.1400 0.1332 0.6405; 0.1160 0.1428 0.8884; 0.0855 0.4119 0.1619; 0.1521 0.3800 0.3993; 0.0821 0.3909 0.6618; 0.1664 0.3976 0.9160; 0.1501 0.6507 0.1415; 0.0996 0.6310 0.3897; 0.1415 0.6335 0.6383; 0.1086 0.6376 0.8866; 0.0773 0.9058 0.1430; 0.1505 0.8814 0.3889; 0.0889 0.8856 0.6466; 0.1644 0.8860 0.9034; 0.4056 0.1228 0.1366; 0.3517 0.1175 0.3861; 0.3899 0.1208 0.6363; 0.3600 0.1119 0.8884; 0.3392 0.3671 0.1600; 0.4055 0.3629 0.4110; 0.3307 0.3598 0.6599; 0.4146 0.3583 0.9098; 0.3986 0.6204 0.1368; 0.3498 0.6204 0.3886; 0.3901 0.6192 0.6352; 0.3590 0.6139 0.8858; 0.3348 0.8666 0.1557; 0.4039 0.8624 0.4092; 0.3335 0.8641 0.6581; 0.4206 0.8576 0.9109; 0.6755 0.1150 0.1262; 0.6029 0.1278 0.3825; 0.6413 0.1434 0.6324; 0.6023 0.1405 0.8847; 0.5967 0.3754 0.1441; 0.6533 0.3827 0.3971; 0.5796 0.4004 0.6572; 0.6601 0.3976 0.9000; 0.6522 0.6214 0.1308; 0.6034 0.6289 0.3807; 0.6405 0.6404 0.6328; 0.6057 0.6407 0.8843; 0.5855 0.8830 0.1589; 0.6494 0.8835 0.4140; 0.5811 0.9013 0.6652; 0.6734 0.8999 0.9126; 0.8602 0.1262 0.3594; 0.8908 0.1203 0.6264; 0.8488 0.1329 0.8784; 0.8472 0.3375 0.1597; 0.9041 0.3724 0.4066; 0.8298 0.3663 0.6486; 0.9107 0.3704 0.9035; 0.9004 0.6139 0.1375; 0.8509 0.6204 0.3850; 0.8920 0.6236 0.6356; 0.8553 0.6224 0.8825; 0.8319 0.8514 0.1705; 0.9020 0.8681 0.4089; 0.8347 0.8636 0.6654; 0.9272 0.8570 0.9246"}}, "run_times": ["tighter r²SCAN+rVV10 relaxations of the phases in our DFT code, 4 runs (95 atoms): 44 to 64 s each on 8 vCPUs (AMD EPYC).", "one route's r²SCAN+rVV10 relaxations and elastic bands in our DFT code, with starts and steps from PET-MAD, 4 runs (95 atoms): 868 to 2,913 s each on 8 vCPUs (AMD EPYC).", "a search for paths with PET-MAD, and its r²SCAN+rVV10 saddles in our DFT code, 2 runs (95 atoms): 1,065 to 1,561 s each on 16 vCPUs (AMD EPYC).", "r²SCAN+rVV10 single points in our DFT code, with a search for lower electronic states and Bader charges (95 atoms): 1,219 s on 16 vCPUs (AMD EPYC).", "the phases, bands and saddle relaxed again in r²SCAN, in our DFT code, with steps from PET-MAD (95 atoms): 2,074 s on 8 vCPUs (AMD EPYC).", "tighter r²SCAN relaxations of the phases in our DFT code (95 atoms): 402 s on 8 vCPUs (Intel Xeon).", "r²SCAN single points in our DFT code, with a search for lower electronic states (95 atoms): 377 s on 16 vCPUs (AMD EPYC).", "the phases, bands and saddle relaxed again in PBEsol, in our DFT code, with steps from PET-MAD (95 atoms): 1,464 s on 8 vCPUs (AMD EPYC).", "tighter PBEsol relaxations of the phases in our DFT code (95 atoms): 254 s on 8 vCPUs (AMD EPYC).", "PBEsol single points in our DFT code, with a search for lower electronic states (95 atoms): 94 s on 16 vCPUs (AMD EPYC).", "the phases, bands and saddle relaxed again in LDA, in our DFT code, with steps from PET-MAD (95 atoms): 1,525 s on 8 vCPUs (AMD EPYC).", "tighter LDA relaxations of the phases in our DFT code (95 atoms): 124 s on 8 vCPUs (AMD EPYC).", "LDA single points in our DFT code, with a search for lower electronic states (95 atoms): 100 s on 16 vCPUs (AMD EPYC).", "HSE06 single points in our DFT code, with a search for lower electronic states (95 atoms): 57 s on one H200.", "r²SCAN+rVV10 single points in our DFT code, with a search for lower electronic states and Berry phases (95 atoms): 1,223 s on 16 vCPUs (AMD EPYC).", "r²SCAN single points in our DFT code, with a search for lower electronic states and Berry phases (95 atoms): 1,448 s on 16 vCPUs (Intel Xeon).", "PBEsol single points in our DFT code, with a search for lower electronic states and Berry phases (95 atoms): 279 s on 16 vCPUs (AMD EPYC).", "LDA single points in our DFT code, with a search for lower electronic states and Berry phases (95 atoms): 325 s on 16 vCPUs (AMD EPYC)."]}